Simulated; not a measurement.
{"material": "amorphous SiO₂/largely crystalline HfO₂ with an oxide layer of 75% Sn and 25% Na", "family": "dipole layers between amorphous silica and largely crystalline hafnia", "design": {"dopant": "Na", "codopant": "Sn", "share": 75}, "added_cations_1e14_per_cm2": {"Na": 1.81, "Sn": 5.44}, "method": "Learned potentials made this structure. NEP89 quenched the two films, and PET-MAD relaxed them, and then, with every mass set to 25 u, melted the middle of the stack at 5000 K, held it at 3200 K for 4.5 ps, cooled it to 1400 K in 9 ps and then to 100 K, and relaxed it. r²SCAN at 500 eV (PAW, Γ point, dipole correction) then relaxed it for up to 12 steps, towards 0.12 eV/Å. Atoms tagged 0 stayed where the potentials put them, and those tagged 2 moved as one body. The undoped stacks' and crystalline oxides' values were calculated beforehand in the DFT code, with the same PAW files. A threshold shift is the vacuum step of a blank, which is the same stack with a layer of HfO₂, less this stack's.", "check_against_measurements": "This method missed its check: for six elements, differences between mean shifts were 0.32 V off, where 0.25 was allowed and predicting no change gives 0.44. That supports a large change's direction, and not its size. The other quantities are unchecked. No measured shift was compared for Na. No measured shift was compared for Sn.", "limits": "There is no silicon channel, gate metal or fixed charge, and the layer was put at the interface by hand. The potentials have no explicit long-range electrostatics. PET-MAD's energies favour large dipoles more than r²SCAN's do, so it probably exaggerates differences between layers. The slab's free faces can set its gap. The melt's height is fixed by an assumed volume for each oxide, which the added thickness mostly repeats.", "note": "This is one small glass. Its step scatters from glass to glass by 0.6 to 1.2 V, depending on the layer, so only the mean of many is a prediction. A state's shares are as the DFT code divides it among the atoms, and another division would give other shares.", "zero_of_the_shifts": "The blank only adds HfO₂ to HfO₂, which should shift nothing, yet its vacuum step lies 0.26 ± 0.05 V from that of the stack with no layer, for an unknown cause. So the zero of these shifts is unsure by about that much, and those from the blank were mostly more negative than the measured ones.", "threshold_shift_of_all_cells_V": {"mean": -0.454, "standard_error": 0.077, "cells": 123, "mean_from_the_stack_with_no_layer": -0.196}, "r2SCAN": {"vacuum_step_hafnia_less_silica_eV": -2.181, "slab_gap_eV": 2.639, "highest_filled_state_shares": {"O": 0.96, "Si": 0.02, "Hf": 0.01, "Sn": 0.01, "Na": 0.0}, "lowest_empty_state_shares": {"O": 0.57, "Si": 0.01, "Hf": 0.06, "Sn": 0.34, "Na": 0.01}, "threshold_shift_V": 0.276, "largest_force_left_eV_per_angstrom": 0.088, "dopants": {"Na": {"effective_coordination_number": 4.32, "oxygen_bond_angstrom": 2.474, "share_of_its_oxygens_on_Si": 0.64, "share_of_its_oxygens_on_Hf": 0.45}, "Sn": {"effective_coordination_number": 4.9, "oxygen_bond_angstrom": 2.032, "share_of_its_oxygens_on_Si": 0.25, "share_of_its_oxygens_on_Hf": 0.67}}, "Si_O_Si_bridges": 43, "oxygens_on_one_Si": 10, "O_O_bonds": 0}, "structure_from_the_learned_potentials": {"cell_angstrom": [10.5, 10.5, 29.0], "elements": "O O O O O Si O Si O O O O Si O Si O Si O Si O O O O Si O Si Si Si O Si O O O Si O Si Si O Si Si O O Si O O Si O Si O O O O O O O Si Si O O O O Si O O O O O O Si O O Si O Hf O O O O Hf Hf O O Hf O O Hf O O Hf O Hf O O O O O Hf O Hf O O O O O O O Hf O O O Hf Hf Hf O O Hf O Hf Hf O O O Hf Hf Hf O O O O O O Hf Hf Hf O O Hf O O O O O O Hf O O Sn O O O Sn O O Sn Sn O O Na Sn Na O O Sn O O", "tags": "000101110101011001100000000101101110000000101101110011000101111110111101122221211211221121212222121122221221211221121212221111222112111211111212111111111111111111111", "positions_angstrom": [[1.98, 3.914, 7.869], [7.871, 2.614, 7.986], [5.545, 5.747, 6.49], [4.731, 7.766, 10.075], [4.013, 0.08, 5.91], [2.176, 2.055, 11.308], [4.921, 4.785, 10.718], [0.796, 4.619, 11.595], [9.98, 6.447, 5.109], [8.606, 4.767, 9.612], [4.756, 4.007, 8.258], [2.783, 1.265, 12.596], [0.583, 4.335, 8.598], [6.754, 9.427, 10.13], [3.939, 8.57, 11.259], [0.914, 9.46, 8.848], [7.845, 2.907, 6.371], [1.07, 3.064, 11.876], [2.07, 10.428, 9.429], [8.814, 4.104, 5.85], [8.344, 1.584, 5.536], [6.611, 7.559, 8.168], [1.002, 4.284, 5.455], [5.262, 9.753, 6.526], [1.362, 9.98, 6.334], [8.335, 0.04, 6.058], [10.143, 5.045, 5.949], [3.514, 3.679, 16.539], [5.351, 8.254, 5.903], [5.973, 4.959, 11.934], [6.671, 5.337, 15.902], [2.798, 0.661, 8.162], [9.73, 4.812, 11.966], [6.616, 9.733, 11.74], [6.518, 3.433, 12.31], [9.176, 7.733, 5.747], [5.084, 4.227, 6.689], [10.095, 8.07, 7.044], [2.203, 3.553, 6.28], [0.196, 9.522, 7.399], [6.27, 3.27, 6.121], [4.989, 9.603, 8.113], [6.824, 2.23, 11.24], [9.394, 0.018, 7.313], [6.608, 0.855, 12.039], [4.617, 3.501, 9.787], [2.123, 1.965, 5.976], [2.189, 6.753, 13.29], [5.443, 10.332, 16.518], [5.761, 2.371, 10.027], [6.756, 10.362, 6.398], [8.835, 9.25, 5.129], [3.06, 6.46, 14.647], [7.768, 9.102, 12.617], [10.26, 2.956, 8.771], [2.582, 0.539, 6.563], [6.294, 7.138, 6.62], [3.061, 9.646, 10.426], [7.734, 7.048, 5.939], [5.304, 5.704, 13.153], [9.412, 7.181, 11.093], [8.756, 5.705, 10.984], [8.298, 2.321, 10.569], [1.918, 5.407, 12.425], [1.376, 1.044, 10.345], [10.331, 5.324, 7.551], [3.257, 2.834, 10.373], [0.958, 5.008, 10.014], [8.721, 3.161, 9.252], [6.913, 2.094, 18.285], [3.7, 4.014, 5.872], [5.788, 8.584, 9.129], [9.594, 5.689, 16.699], [1.794, 7.361, 22.364], [5.292, 0.678, 23.891], [0.044, 0.991, 22.065], [5.29, 3.485, 23.829], [1.966, 4.658, 19.27], [8.795, 2.111, 22.359], [10.409, 9.673, 16.565], [8.755, 10.252, 20.148], [1.792, 0.678, 23.886], [3.414, 3.463, 19.762], [0.958, 0.768, 15.369], [5.295, 8.738, 23.837], [5.295, 7.362, 22.368], [10.192, 2.775, 18.048], [0.174, 10.49, 18.457], [3.545, 10.027, 23.463], [1.804, 8.215, 20.114], [0.045, 10.029, 23.461], [5.089, 9.298, 12.146], [3.543, 0.992, 22.071], [8.794, 5.926, 23.889], [5.289, 5.924, 23.891], [7.048, 8.77, 21.886], [8.834, 1.136, 18.549], [0.043, 6.244, 22.069], [0.124, 2.492, 16.082], [5.334, 7.523, 20.157], [1.792, 5.925, 23.884], [3.543, 6.245, 22.069], [1.79, 3.485, 23.824], [7.043, 6.246, 22.076], [7.568, 10.035, 18.009], [3.537, 3.515, 21.874], [0.041, 4.774, 23.453], [5.439, 10.088, 19.77], [0.043, 8.765, 21.883], [3.972, 2.666, 17.814], [0.287, 3.659, 19.736], [3.54, 4.775, 23.455], [5.292, 2.111, 22.362], [7.197, 5.128, 18.636], [5.01, 4.784, 19.74], [7.045, 10.028, 23.467], [5.199, 2.251, 20.189], [1.792, 2.11, 22.355], [7.161, 8.982, 19.752], [1.797, 8.736, 23.833], [8.792, 3.487, 23.828], [0.038, 3.516, 21.87], [5.373, 6.229, 18.408], [8.854, 6.377, 18.385], [10.425, 8.974, 19.76], [8.72, 2.555, 20.171], [7.042, 3.519, 21.876], [7.044, 0.996, 22.078], [8.795, 8.737, 23.841], [9.723, 5.266, 19.675], [10.038, 8.062, 18.003], [7.042, 4.776, 23.46], [6.844, 3.514, 19.76], [3.69, 8.852, 19.667], [8.752, 7.651, 20.214], [8.798, 0.679, 23.888], [9.48, 8.07, 12.912], [1.831, 2.263, 20.281], [7.224, 5.835, 11.447], [7.008, 7.597, 18.05], [9.439, 3.501, 14.913], [3.552, 8.769, 21.881], [9.278, 0.978, 16.557], [8.795, 7.364, 22.369], [8.531, 6.612, 13.857], [3.955, 7.741, 18.01], [6.954, 8.917, 16.374], [1.676, 8.759, 16.294], [3.44, 10.303, 18.193], [4.348, 3.61, 15.157], [4.892, 5.692, 15.048], [5.319, 7.797, 15.737], [0.764, 7.299, 13.764], [5.191, 0.958, 18.27], [3.666, 9.082, 16.359], [3.525, 10.009, 14.585], [2.964, 7.786, 12.266], [4.783, 1.48, 13.841], [1.805, 10.418, 13.751], [1.282, 6.429, 16.237], [8.764, 8.863, 15.612], [1.92, 3.526, 16.333], [8.495, 5.203, 15.139], [0.185, 9.756, 12.965], [4.085, 5.198, 17.061]]}, "structure_after_r2SCAN": {"cell_angstrom": [10.5, 10.5, 29.0], "elements": "O O O O O Si O Si O O O O Si O Si O Si O Si O O O O Si O Si Si Si O Si O O O Si O Si Si O Si Si O O Si O O Si O Si O O O O O O O Si Si O O O O Si O O O O O O Si O O Si O Hf O O O O Hf Hf O O Hf O O Hf O O Hf O Hf O O O O O Hf O Hf O O O O O O O Hf O O O Hf Hf Hf O O Hf O Hf Hf O O O Hf Hf Hf O O O O O O Hf Hf Hf O O Hf O O O O O O Hf O O Sn O O O Sn O O Sn Sn O O Na Sn Na O O Sn O O", "tags": "000101110101011001100000000101101110000000101101110011000101111110111101122221211211221121212222121122221221211221121212221111222112111211111212111111111111111111111", "positions_angstrom": [[1.98, 3.914, 7.869], [7.871, 2.614, 7.986], [5.545, 5.747, 6.49], [4.719, 7.779, 10.061], [4.013, 0.08, 5.91], [2.116, 2.114, 11.25], [4.877, 4.82, 10.69], [0.75, 4.658, 11.575], [9.98, 6.447, 5.109], [8.588, 4.771, 9.578], [4.756, 4.007, 8.258], [2.746, 1.365, 12.548], [0.583, 4.335, 8.598], [6.727, 9.469, 10.115], [3.931, 8.591, 11.236], [0.914, 9.46, 8.848], [7.845, 2.907, 6.371], [0.989, 3.095, 11.832], [2.06, 10.442, 9.424], [8.814, 4.104, 5.85], [8.344, 1.584, 5.536], [6.611, 7.559, 8.168], [1.002, 4.284, 5.455], [5.262, 9.753, 6.526], [1.362, 9.98, 6.334], [8.335, 0.04, 6.058], [10.143, 5.045, 5.949], [3.411, 3.838, 16.409], [5.351, 8.254, 5.903], [5.951, 5.03, 11.871], [6.622, 5.481, 15.763], [2.798, 0.661, 8.162], [9.688, 4.897, 11.939], [6.58, 9.794, 11.716], [6.506, 3.514, 12.284], [9.176, 7.733, 5.747], [5.084, 4.227, 6.689], [10.095, 8.07, 7.044], [2.203, 3.553, 6.28], [0.196, 9.522, 7.399], [6.27, 3.27, 6.121], [4.989, 9.603, 8.113], [6.796, 2.281, 11.236], [9.394, 0.018, 7.313], [6.542, 0.913, 12.041], [4.577, 3.526, 9.776], [2.123, 1.965, 5.976], [2.128, 6.811, 13.236], [5.321, 10.491, 16.431], [5.711, 2.397, 10.047], [6.756, 10.362, 6.398], [8.835, 9.25, 5.129], [2.997, 6.563, 14.602], [7.764, 9.2, 12.573], [10.26, 2.956, 8.771], [2.582, 0.539, 6.563], [6.294, 7.138, 6.62], [3.065, 9.698, 10.434], [7.734, 7.048, 5.939], [5.271, 5.815, 13.063], [9.382, 7.235, 10.968], [8.727, 5.755, 10.909], [8.271, 2.342, 10.569], [1.866, 5.424, 12.435], [1.34, 1.064, 10.316], [10.331, 5.324, 7.551], [3.193, 2.896, 10.329], [0.939, 5.043, 10.001], [8.717, 3.163, 9.244], [6.765, 2.245, 18.15], [3.7, 4.014, 5.872], [5.785, 8.59, 9.121], [9.481, 5.831, 16.576], [1.64, 7.566, 22.226], [5.138, 0.882, 23.754], [-0.11, 1.196, 21.928], [5.136, 3.69, 23.692], [1.823, 4.847, 19.117], [8.641, 2.315, 22.221], [10.287, 9.825, 16.43], [8.617, 10.441, 20.025], [1.638, 0.883, 23.749], [3.267, 3.657, 19.622], [0.859, 0.913, 15.24], [5.141, 8.943, 23.7], [5.141, 7.567, 22.23], [10.075, 2.933, 17.913], [0.048, 10.647, 18.325], [3.391, 10.231, 23.325], [1.657, 8.385, 19.993], [-0.109, 10.233, 23.324], [5.083, 9.294, 12.144], [3.389, 1.197, 21.934], [8.64, 6.13, 23.751], [5.135, 6.129, 23.754], [6.894, 8.975, 21.749], [8.712, 1.305, 18.404], [-0.111, 6.449, 21.932], [0.036, 2.64, 15.952], [5.177, 7.708, 20.038], [1.638, 6.129, 23.747], [3.389, 6.45, 21.931], [1.636, 3.69, 23.686], [6.889, 6.45, 21.938], [7.489, 10.179, 17.868], [3.383, 3.719, 21.736], [-0.113, 4.979, 23.316], [5.309, 10.263, 19.618], [-0.111, 8.97, 21.746], [3.833, 2.818, 17.687], [0.14, 3.852, 19.59], [3.386, 4.98, 23.318], [5.138, 2.315, 22.225], [7.048, 5.297, 18.512], [4.874, 4.957, 19.634], [6.891, 10.233, 23.33], [5.049, 2.426, 20.052], [1.638, 2.314, 22.218], [7.033, 9.172, 19.625], [1.643, 8.941, 23.695], [8.638, 3.691, 23.69], [-0.116, 3.721, 21.733], [5.236, 6.4, 18.31], [8.706, 6.551, 18.226], [10.282, 9.14, 19.616], [8.576, 2.741, 20.028], [6.888, 3.724, 21.739], [6.89, 1.2, 21.94], [8.641, 8.942, 23.703], [9.582, 5.457, 19.519], [9.924, 8.212, 17.872], [6.888, 4.98, 23.323], [6.706, 3.682, 19.618], [3.539, 9.022, 19.538], [8.602, 7.831, 20.074], [8.644, 0.884, 23.751], [9.464, 8.153, 12.76], [1.686, 2.467, 20.149], [7.192, 5.9, 11.358], [6.861, 7.772, 17.934], [9.349, 3.625, 14.778], [3.398, 8.973, 21.744], [9.174, 1.132, 16.42], [8.641, 7.569, 22.231], [8.47, 6.743, 13.72], [3.796, 7.893, 17.895], [6.833, 9.079, 16.253], [1.562, 8.908, 16.158], [3.292, 10.471, 18.077], [4.277, 3.745, 15.054], [4.842, 5.827, 14.946], [5.218, 7.941, 15.648], [0.703, 7.375, 13.685], [5.032, 1.137, 18.146], [3.549, 9.216, 16.251], [3.453, 10.141, 14.497], [2.926, 7.806, 12.209], [4.723, 1.649, 13.792], [1.741, 10.537, 13.659], [1.199, 6.561, 16.194], [8.641, 9.008, 15.495], [1.818, 3.693, 16.198], [8.435, 5.335, 14.985], [0.165, 9.836, 12.842], [4.005, 5.336, 16.955]]}, "run_times": ["melt and quench of 2 cells with the learned potential PET-MAD, 64 runs (165 atoms): 2,116 to 9,102 s each on 4 vCPUs (AMD EPYC, Intel Xeon).", "r²SCAN relaxation, 128 runs (165 atoms): 138 to 1,027 s each on 16 vCPUs (AMD EPYC, Intel Xeon).", "HSE06 single point, 4 runs (165 atoms): 750 to 912 s each on 16 vCPUs (Intel Xeon)."]}